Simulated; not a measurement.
{"formula": "Cs5K3I8", "space_group": "R-3m", "property": "orbital make-up of the electronic states", "method": {"name": "r²SCAN+rVV10, with Löwdin's projections of the states", "program": "our DFT code", "known_error": "In our tests on 61 crystals, our DFT code and VASP agreed within 0.05 eV on a centre and 1 point on a share nine times in ten, but another choice of orbitals often changes a share by 10 to 60% of itself, and typically moves a centre by 0.1 eV, or by 0.3 for an early metal's d and 0.7 for a metal's p."}, "notes": ["Our DFT code projects the states on free atoms' orbitals, made orthogonal by Löwdin's method, and our own script averages over energy, so counts and shares are approximate.", "A shell's centre is the mean energy of the middle 80% of its filled states, over all its element's atoms, and its marks are the means around their 10% and 90% points. Its count includes its share of the bonds, so a formally empty shell has one too.", "Energies are from the valence-band top, and states are counted down to −17 eV. A shell may have gaps between its marks, so its centre is a mean and needn't be a level. Weight in a distant band can pull a mark far out, and the centre too.", "The shares of the highest filled and the lowest empty state are means over any states that are degenerate with them. Those within 0.3 eV can differ, since a flatter band nearby can outweigh that state.", "The empty d shell of Cs isn't projected on, so the other atoms' shares take in part of that weight.", "These states are calculated without spin–orbit coupling, which would split Cs 5p and I 5p.", "The remaining notes are on the crystal's structure and ground state.", "The gap of a halide in r²SCAN+rVV10 is typically 25 to 35% too narrow, by our tests.", "With spin–orbit coupling a gap in r²SCAN+rVV10 is usually too narrow, so it needn't be nearer the real one than the gap without."], "caution": "Some of these results are doubtful; see the notes after them.", "structure": {"cell": {"a": 10.48, "c": 25.902}, "sites": [["Cs", "3a", 0, 0, 0], ["Cs", "3b", 0, 0, 0.5], ["Cs", "9d", 0.5, 0, 0.5], ["K", "9e", 0.5, 0, 0], ["I", "6c", 0, 0, 0.2584], ["I", "18h", 0.1605, 0.8395, 0.5894]], "relaxed_in": "r²SCAN+rVV10", "starting_structure": "a calculated one from the Alexandria database"}, "values": {"filled_shells": {"Cs 5p": {"electrons_per_atom": 6.0, "centre_eV": -6.89, "lower_mark_eV": -7.1, "upper_mark_eV": -6.6}, "K 3p": {"electrons_per_atom": 6.0, "centre_eV": -12.33, "lower_mark_eV": -12.4, "upper_mark_eV": -12.3}, "I 5p": {"electrons_per_atom": 5.8, "centre_eV": -0.44, "lower_mark_eV": -0.9, "upper_mark_eV": -0.2}}, "shares_within_0.3_eV_of_the_valence_band_top_percent": {"I 5p": 97, "the rest": 3}, "shares_within_0.3_eV_of_the_conduction_band_bottom_percent": {"I 5p": 2, "the rest": 98}, "shares_of_the_highest_filled_state_percent": {"I 5p": 98, "the rest": 2}, "shares_of_the_lowest_empty_state_percent": {"the rest": 100}}, "ground_state": {"method": "r²SCAN+rVV10", "program": "our DFT code", "energy_above_hull_meV_per_atom": 38, "magnetic_order": "none"}, "notes_on_the_results": {"notes": ["The highest energy at which Cs 5p holds most of the states is −6.53 eV, and the next band begins 5.40 eV above that. The highest energy at which K 3p holds most of the states is −12.28 eV, and the next band begins 1.55 eV above that.", "The rest of the states lies in shells that aren't named, such as most elements' outer s, or in no orbital, as between the atoms. At the conduction-band bottom it is so large that the named shells are a poor description. Most metals' empty p shells aren't projected on, so their neighbours' counts and shares take in part of that weight."]}, "run_times": {"this_property": ["Our DFT code, r²SCAN+rVV10 single point with density of states (16 atoms, 3×3×3 k-mesh, 7×7×7 k-mesh for the density of states): 81 s on 16 vCPUs (Intel Xeon)."]}}